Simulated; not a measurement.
{"formula": "Y3Fe2Ge3", "space_group": "Cmcm", "property": "plasma frequency and Fermi velocity", "method": {"name": "r²SCAN", "program": "The DFT code and BoltzTraP2 26.3.1", "known_error": "In our tests on 28 metals, its plasma frequencies missed the measured ones by 13% in the median and were mostly too high, most of all in the magnets Fe and FeSn, at 1.7 and 2.6 times the measured."}, "notes": ["BoltzTraP2 interpolated the bands from 303 irreducible k-points. The sums over the Fermi surface are at 300 K, without spin–orbit coupling. The plasma frequency is Drude's, unscreened. All electrons are taken to have one mean free path λ, which isn't calculated. Correlations that make electrons heavier are left out.", "These are the figures of the magnetic order that is given, and can change much with that order.", "The remaining notes are on the crystal's structure and ground state.", "r²SCAN puts the magnetic metals Cr, Fe and Co too low in energy beside many of their compounds, so one that has been made can seem unstable, most of all where that element is among its competing phases.", "r²SCAN can give a metal moments that are too large, or that the real one lacks, and can choose the wrong order."], "values": {"plasma_frequency_eV": 1.8, "rms_fermi_velocity_1e5_m_per_s": 2.29, "resistivity_times_mean_free_path_1e-16_ohm_m2": 37.0, "lowest_plasma_frequency_eV": 0.78, "highest_plasma_frequency_eV": 2.21, "resistivity_times_mean_free_path_along_best_axis_1e-16_ohm_m2": 24.8, "resistivity_times_mean_free_path_along_worst_axis_1e-16_ohm_m2": 142}, "structure": {"cell": {"a": 4.155, "b": 10.842, "c": 14.092}, "sites": [["Y", "4c", 0, 0.1403, 0.25], ["Y", "8f", 0, 0.4224, 0.114], ["Fe", "8f", 0, 0.279, 0.5831], ["Ge", "4c", 0, 0.8365, 0.25], ["Ge", "8f", 0, 0.117, 0.0415]], "relaxed_in": "r²SCAN", "starting_structure": "a guess, made by putting other elements into another crystal's structure, and relaxing or resizing it with learned potentials"}, "ground_state": {"method": "r²SCAN", "program": "dft", "energy_above_hull_meV_per_atom": 77, "magnetic_order": "antiferromagnetic"}, "notes_on_the_results": {"notes": ["The plasma frequency is 2.21 eV along b, 2.05 along a and 0.78 along c, with a root mean square of 1.80. On their own k-mesh, these sums have 0.47 states per eV and atom at the Fermi level.", "The resistivity times λ is 24.8 × 10⁻¹⁶ Ω m² along b, 29.6 along a and 142 along c, with a harmonic mean of 37.0."]}, "run_times": {"this_property": ["r²SCAN single point with band energies, 5 runs (16 atoms, 288 k-points, spin-polarised): from 41 s (bands at 60 k-points) to 5.4 min (bands at 320 k-points) on 16 vCPUs, summing to 14 min.", "BoltzTraP2, band interpolation and Boltzmann transport, 3 runs (16 atoms, 18 bands): from 3 s (60 irreducible k-points) to 5 s (303 irreducible k-points) on 4 vCPUs (AMD EPYC), summing to 11 s.", "Together these used 3.8 vCPU-hours."]}}